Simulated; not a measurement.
{"formula": "Th2OsAg", "space_group": "P2_1/m", "property": "optical response and colour of a metal", "method": {"name": "r²SCAN", "program": "dft", "known_error": "In our tests on 21 metals, its reflectance near 633 nm missed the measured one by 4 percentage points in the median, but by 19 to 28 in copper, TiN and AuAl₂, and in an earlier test by 38 in VN."}, "notes": ["The spectrum is that of independent particles, without local fields or spin–orbit coupling. The free electrons' damping isn't calculated, but taken as 0.1 eV. The transitions between bands are smeared by 0.1 eV, and their lifetimes, which would smooth peaks and dips, are left out.", "A reflectance is a flat surface's at normal incidence, and the colour is that of its mirror reflection in daylight. They and ε are means over polarisations. The film is free-standing and has that mean ε, and the sunlight is AM1.5G. The sphere is far smaller than the wavelength, and a value for a range is a mean over photon energy.", "r²SCAN puts the filled d bands of Ag too high, so any transitions from them begin too low, in a true metal by some tenths of an eV.", "The lowest plasmon is taken as the first energy at which ε₁ rises through zero with an ε₂ under 2, or under 5 if that zero is sharp. The strongest peak of energy loss can lie far higher. Over 8 eV ε₁ often grazes zero, so the plasmon can be many eV wide, and another zero could have counted. Its energy hasn't been tested against measurement."], "structure": {"cell": {"a": 6.319, "b": 4.272, "c": 8.147, "beta": 112.48}, "sites": [["Th", "2e", 0.217, 0.25, 0.4541], ["Th", "2e", 0.2324, 0.25, 0.917], ["Os", "2e", 0.7054, 0.25, 0.2877], ["Ag", "2e", 0.6721, 0.25, 0.7888]], "relaxed_in": "r²SCAN", "starting_structure": "a guess, made by putting other elements into another crystal's structure, and relaxing or resizing it with learned potentials"}, "values": {"unscreened_plasma_energy_of_free_electrons_eV": 3.99, "least_unscreened_plasma_energy_over_polarisations_eV": 3.69, "polarisation_of_plasmon_and_onset": "in the direction in which the crystal conducts best", "lowest_plasmon_eV": 13.52, "interband_onset_eV": null, "reflectance_percent": {"450 nm": 53, "550 nm": 53, "633 nm": 53, "650 nm": 54}, "permittivity_at_633_nm": {"ε1": 0.58, "ε2": 20}, "interband_ε2": {"0.5 eV": 79, "0.75 eV": 47, "1 eV": 35, "1.25 eV": 28, "1.5 eV": 24, "2 eV": 20, "3 eV": 17, "5 eV": 8.9}, "colour_CIELAB": {"L*": 78, "a*": 1, "b*": 0, "C*": 1}, "sunlight_absorbed_by_an_opaque_piece_percent": 41, "daylight_through_a_10_nm_film_percent": 22, "width_of_hyperbolic_range_eV": 0.0, "absorption_of_a_small_sphere_in_water_um2_per_um3": {"400 to 700 nm": 13, "700 to 1350 nm": 5.4}, "mean_interband_ε2_from_800_to_2500_nm": 39}, "ground_state": {"method": "r²SCAN", "program": "dft", "energy_above_hull_meV_per_atom": 4, "magnetic_order": "none"}, "notes_on_the_results": {"notes": ["The free electrons' plasma energy is 3.99 eV (4.3 along b, 4.0 nearly perpendicular to the ab plane and 3.7 at 3° from a). The plasmon is given for light polarised in the direction in which the crystal conducts best. With the transitions between bands, the lowest plasmon lies at 13.52 eV, where that polarisation's ε₁ rises through zero and ε₂, with the free electrons' part, is 0.65.", "For light polarised in the direction in which the crystal conducts best, the ε₂ of the transitions between bands is already over 1 at 0.3 eV, the lowest energy that is looked at, so no onset is given. A clear window, in which it stays under 1 just above the plasmon, is looked for only where the plasmon lies under 5 eV.", "At 633 nm, by axis, ε is −1.5 + 21i along b, 1.4 + 18i along a and 1.9 + 22i perpendicular to the ab plane. Depending on the polarisation, the reflectance runs from 50 to 56%, a contrast of 6 points.", "The absorption of a small sphere of it in water has no strong, clear peak between 0.5 and 5 eV, but rises to 61 μm² per μm³ by 5 eV. The sphere's plasmon needs ε₁ near −3.5 and a small ε₂.", "From 1.35 eV to 3.14 eV, ε₁ is negative for one polarisation and positive for another, and that is the widest of several such stretches. But to count as hyperbolic it has to be larger in size than ε₂ in both, and no such range is 0.05 eV wide. Within that stretch it comes nearest at 1.64 eV, where ε is −4.4 + 24i along b and 2.7 + 25i nearly perpendicular to the ab plane."]}, "run_times": {"this_property": ["r²SCAN single point with independent-particle optics (8 atoms, 270 k-points, 135-point k-mesh for the optics, 176 bands, k·p interpolation between the k-points): 5.2 min on 4 vCPUs (Intel Xeon)."]}}